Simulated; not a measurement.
{"formula": "CuAlTeS", "space_group": "I2_12_12_1", "property": "electronic permittivity and Born charges", "method": {"name": "HSE06 perturbation theory, with the ions held, on the structure from r²SCAN", "program": "dft", "known_error": "In our tests of HSE06 on 19 crystals without moments, the electronic permittivity was typically 2% from the measured one, and at worst 35% too low."}, "notes": ["The indices and the reflectance, at normal incidence, hold well below the gap and above the vibrations, and the polarisability is by Clausius and Mossotti's relation. A single permittivity is a mean over directions, and the single index and the reflectance follow from the mean electronic permittivity. The principal indices are listed lowest first, and the birefringence is their spread.", "Tensors have x along a and y in the plane of a and b, and a Born tensor is that of the atom at its site's listed position, with a row for each direction of the field.", "The structure's stability wasn't tested in HSE06.", "The values leave out spin–orbit coupling.", "The remaining notes are on the crystal's structure and ground state.", "r²SCAN puts Cu's and Ag's filled d levels too high, so such a compound's gap is typically 0.6 to 1.1 eV too narrow, and can close."], "caution": "Some of these results are doubtful; see the notes after them.", "values": {"electronic_permittivity": 6.72, "refractive_index": 2.59, "principal_refractive_indices": [2.586, 2.594, 2.597], "birefringence": 0.011, "reflectance_below_the_gap": 0.196, "electronic_polarisability_Å3_per_formula_unit": 14.2, "electronic_permittivity_tensor": [[6.73, 0, 0], [0, 6.69, 0], [0, 0, 6.74]], "born_charges_e": [{"site": "Cu", "mean": 0.84, "tensor": [[0.87, 0.11, 0], [0.04, 0.81, 0], [0, 0, 0.84]]}, {"site": "Al", "mean": 2.59, "tensor": [[2.54, 0.12, 0], [-0.1, 2.5, 0], [0, 0, 2.72]]}, {"site": "Te", "mean": -1.4, "tensor": [[-1.2, 0, 0], [0, -1.36, -0.51], [0, -0.45, -1.64]]}, {"site": "S", "mean": -2.03, "tensor": [[-2.21, 0, -0.6], [0, -1.95, 0], [-0.6, 0, -1.92]]}]}, "structure": {"cell": {"a": 5.676, "b": 5.689, "c": 11.198}, "sites": [["Cu", "4c", 0, 0.25, 0.1009], ["Al", "4c", 0, 0.25, 0.6105], ["Te", "4a", 0.2376, 0, 0.25], ["S", "4b", 0.25, 0.5139, 0]], "relaxed_in": "r²SCAN", "starting_structure": "a calculated one from the Open Quantum Materials Database"}, "ground_state": {"method": "r²SCAN", "program": "dft", "energy_above_hull_meV_per_atom": 71, "magnetic_order": "none"}, "notes_on_the_results": {"notes": ["Those differ slightly, which adds to the error of any difference between the runs, and can by itself fail a check.", "The field's first k-mesh was too coarse, so HSE06's response is from a finer one.", "Where the gap without exact exchange is narrow or closed, as it is here, HSE06's electronic permittivity can be far off."]}, "run_times": {"this_property": ["HSE06 single point (8 atoms, 48 k-points): 15 s on 16 vCPUs (AMD EPYC).", "HSE06 DFPT permittivity and Born charges with their ground state (8 atoms, 48 k-points): 12 min on 16 vCPUs (AMD EPYC).", "r²SCAN DFPT permittivity and Born charges with their ground state (8 atoms, 48 k-points): 3.4 min on 4 vCPUs (AMD EPYC).", "r²SCAN DFPT permittivity and Born charges with their ground state (8 atoms, 128 k-points, further k-points of its own for the field's response): 40 s on 16 vCPUs (AMD EPYC).", "HSE06 DFPT permittivity and Born charges with their ground state (8 atoms, 6×6×6 k-mesh, further k-points of its own for the field's response): 1.9 min on 32 vCPUs (AMD EPYC).", "Together these used 4.6 vCPU-hours."]}}